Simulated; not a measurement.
{"formula": "AgGa7", "space_group": "Fm-3m", "property": "electric field gradients and quadrupole couplings", "method": {"name": "r²SCAN", "program": "dft", "known_error": "In our tests on 74 crystals, 83 quadrupole couplings of various elements lay typically 10% from the measured ones, and within 25% four times in five, though small ones can be far off."}, "notes": ["Vzz at other sites: Ag 0 by symmetry."], "caution": "Some of these results are doubtful; see the notes after them.", "structure": {"cell": {"a": 8.255}, "sites": [["Ag", "4a", 0, 0, 0], ["Ga", "4b", 0.5, 0.5, 0.5], ["Ga", "24d", 0, 0.25, 0.25]], "relaxed_in": "r²SCAN", "starting_structure": "a calculated one from the Alexandria database"}, "values": {"sites": null}, "ground_state": {"method": "r²SCAN", "program": "dft", "energy_above_hull_meV_per_atom": 127, "magnetic_order": "none"}, "notes_on_the_results": {"notes": ["The gradients are for atoms at rest. Vzz is the tensor's principal value of largest size, in 10²¹ V/m², and η its asymmetry. C_Q is the size of eQVzz/h, for ⁶⁹Ga, which has spin 3/2 and Q = +171 mb (Stone, IAEA, INDC(NDS)-0833, 2021). A site's number counts its element's sites in the structure's order. None is given as a value, since a gradient at Ga didn't settle.", "Ga1 has no gradient.", "The gradient at Ga2 didn't settle, since its Vzz of about −0.51 changes by 0.15 on a coarser mesh of k-points.", "At another element's site that isn't called unsure, a coarser mesh of k-points may change the gradient by up to a quarter, or by 0.04 × 10²¹ V/m² where it is small."]}, "run_times": {"this_property": ["r²SCAN single point with electric field gradients, 2 runs (8 atoms): 10 s (11×11×11 k-mesh) and 17 s (14×14×14 k-mesh) on 4 vCPUs (AMD EPYC)."]}}